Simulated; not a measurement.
{"formula": "BaAlGeF", "space_group": "P4/nmm", "property": "plasma frequency and Fermi velocity", "method": {"name": "r²SCAN", "program": "The DFT code and BoltzTraP2 26.3.1", "known_error": "In our tests on 28 metals, its plasma frequencies missed the measured ones by 13% in the median and were mostly too high, most of all in the magnets Fe and FeSn, at 1.7 and 2.6 times the measured."}, "notes": ["BoltzTraP2 interpolated the bands from 14256 irreducible k-points. The sums over the Fermi surface are at 300 K, without spin–orbit coupling. The plasma frequency is Drude's, unscreened. All electrons are taken to have one mean free path λ, which isn't calculated. Correlations that make electrons heavier are left out."], "caution": "Some of these results are doubtful; see the notes after them.", "structure": {"origin_choice": 2, "cell": {"a": 4.227, "c": 9.894}, "sites": [["Ba", "2c", 0.25, 0.25, 0.3418], ["Al", "2a", 0.75, 0.25, 0], ["Ge", "2c", 0.25, 0.25, 0.8452], ["F", "2b", 0.75, 0.25, 0.5]], "relaxed_in": "r²SCAN", "starting_structure": "a calculated one from the Materials Project"}, "values": {"plasma_frequency_eV": 1.48, "rms_fermi_velocity_1e5_m_per_s": 3.8, "resistivity_times_mean_free_path_1e-16_ohm_m2": 101, "lowest_plasma_frequency_eV": 0.09, "highest_plasma_frequency_eV": 1.81, "resistivity_times_mean_free_path_along_best_axis_1e-16_ohm_m2": 67.3, "resistivity_times_mean_free_path_along_worst_axis_1e-16_ohm_m2": null}, "ground_state": {"method": "r²SCAN", "program": "dft", "energy_above_hull_meV_per_atom": 0, "magnetic_order": "none"}, "notes_on_the_results": {"notes": ["The plasma frequency is 1.81 eV in the ab plane and 0.09 along c, with a root mean square of 1.48.", "The resistivity times λ is 67.3 × 10⁻¹⁶ Ω m² in the ab plane and 21000 along c, with a harmonic mean of 101. A product of over 999 isn't given as a value, since it is only rough, and the k-mesh's noise can make it far too low.", "A plasma frequency under 0.2 eV may be mostly the k-mesh's noise.", "In this method it has few carriers, whose number rests on a slight overlap of the bands, so these figures are only rough.", "The remaining notes are on the crystal's structure and ground state.", "The ground state's bands, in r²SCAN, touch or overlap only slightly, and that functional can close a real gap."]}, "run_times": {"this_property": ["r²SCAN single point with band energies, 2 runs (8 atoms, 256 k-points): 14 s (bands at 56 k-points) and 18 s (bands at 126 k-points) on 4 vCPUs (AMD EPYC).", "r²SCAN single point with band energies, 18 runs (8 atoms, 256 k-points): from 5 s (bands at 300 k-points) to 30 s (bands at 2,376 k-points) on 16 vCPUs, summing to 5.2 min.", "BoltzTraP2, band interpolation and Boltzmann transport, 5 runs (8 atoms, 4 bands): from 3 s (56 irreducible k-points) to 30 s (1,904 irreducible k-points) on 4 vCPUs (AMD EPYC), summing to 51 s.", "BoltzTraP2, band interpolation and Boltzmann transport, 2 runs (8 atoms, 4 bands): 1.8 min (5,244 irreducible k-points) and 24 min (14,256 irreducible k-points) on 32 vCPUs.", "Together these used 15 vCPU-hours."]}}